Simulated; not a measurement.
{"formula": "PtCu2Al6", "space_group": "Immm", "property": "relaxed structure and formation energy", "method": {"name": "r²SCAN", "program": "dft", "known_error": "On alloys and other crystals with few anions or none in our tests, it missed measured formation enthalpies by 0.05 eV per atom and volumes by 1.5% on average. Its competing phases and elements may have used one too. Put on one zero, their energies agreed within 0.13 meV per atom in nine of ten, but about one magnetic run in fifty ended in another state."}, "notes": ["A learned potential took the relaxation's first steps, and DFT finished it. No distortion of lower symmetry was looked for, except any that an order of spins or orbitals brings, so the crystal may be unstable against one.", "The values with spin–orbit coupling rest on a further run, with no atom moved. All the others leave it out.", "The hull is built from a list of measured and predicted phases of these elements, in the same method. Most of those were relaxed by a learned potential and then loosely by DFT, which in a few left the potential's cell as it was.", "In our tests the cohesive energies of 22 transition metals missed by 0.4 eV per atom on average, and a compound carries its elements' errors in proportion.", "The states at the Fermi level are averaged over about 0.1 eV.", "A label such as Al1 counts that element's sites, in the structure's order.", "The formation energy is relative to fcc Pt, fcc Cu and fcc Al.", "Our list of phases has no other structure of this formula, so none was compared."], "values": {"formation_energy_eV_per_atom": -0.465, "energy_above_hull_meV_per_atom": 0, "cohesive_energy_eV_per_atom": 4.36, "band_gap_eV": 0.0, "states_at_fermi_level_per_eV_per_atom": 0.31, "unenhanced_sommerfeld_coefficient_mJ_per_K2_per_mol_of_atoms": 0.74, "density_g_per_cm3": 5.5, "volume_Å3_per_atom": 16.25, "magnetic_order": "none", "formation_energy_with_spin_orbit_eV_per_atom": -0.464, "band_gap_with_spin_orbit_eV": 0.0, "states_at_fermi_level_with_spin_orbit_per_eV_per_atom": 0.32, "dimensions_of_bonding": 3, "is_polar": false, "nearest_neighbours_Å": {"Cu–Al": 2.49, "Pt–Al": 2.53}, "neighbours": {"Pt": "8 Al (4 at 2.53 and 4 at 2.54 Å) [cube]", "Cu": "8 Al (2 at 2.49 and 6 at 2.50 Å) [cube]", "Al1": "2 Cu at 2.50 Å, 2 Pt at 2.53 Å and 6 Al (1 at 2.82, 4 at 2.92 and 1 at 2.99 Å)", "Al2": "3 Cu (1 at 2.49 and 2 at 2.50 Å), 1 Pt at 2.54 Å and 6 Al (3 at 2.86, 2 at 2.92 and 1 at 2.94 Å)"}, "lowest_mixture_of_other_formulas": [{"formula": "CuAl2", "space_group": "Fm-3m", "share_of_atoms": 0.667, "formation_energy_eV_per_atom": -0.211, "structure_is_from": "the Materials Project"}, {"formula": "PtAl2", "space_group": "Fm-3m", "share_of_atoms": 0.333, "formation_energy_eV_per_atom": -0.966, "structure_is_from": "the Materials Project"}], "energy_above_that_mixture_meV_per_atom": -3}, "structure": {"cell": {"a": 4.094, "b": 5.803, "c": 12.313}, "sites": [["Pt", "2a", 0, 0, 0], ["Cu", "4i", 0, 0, 0.3322], ["Al", "4h", 0, 0.2426, 0.5], ["Al", "8l", 0, 0.2534, 0.1686]], "relaxed_in": "r²SCAN", "before_relaxation": {"source": "a guess, made by putting other elements into another crystal's structure, and relaxing or resizing it with learned potentials", "space_group": "Immm", "cell": {"a": 4.111, "b": 5.839, "c": 12.319}, "sites": [["Pt", "2a", 0, 0, 0], ["Cu", "4i", 0, 0, 0.3322], ["Al", "4h", 0, 0.242, 0.5], ["Al", "8l", 0, 0.2543, 0.1688]]}}, "notes_on_the_results": {"notes": ["The relaxed crystal is itself among the listed phases, one built by analogy with a form of PtAu₂Al₆.", "No lower state came from starting with parallel spins."]}, "run_times": {"relaxation_and_ground_state": ["The learned potential PET-MAD, first guess at the structure, which DFT may not use (9 atoms): 11 s on 4 vCPUs (AMD EPYC).", "r²SCAN single point, 5 runs (9 atoms): from 9 s (64 k-points, spin-polarised) to 15 s (576 k-points) on 4 vCPUs (AMD EPYC), summing to 61 s.", "r²SCAN relaxation (9 atoms, 243 k-points, 5 steps): 10 s on 16 vCPUs (AMD EPYC).", "r²SCAN single point with band energies (9 atoms, 320 k-points, bands at 249 k-points): 11 s on 16 vCPUs (AMD EPYC).", "r²SCAN single point with density of states (9 atoms, 135 k-points, 1,080-point k-mesh for the density of states): 8 s on 16 vCPUs (AMD EPYC).", "r²SCAN+SOC single point with density of states (9 atoms, 135 k-points, 1,080-point k-mesh for the density of states): 16 s on 16 vCPUs (AMD EPYC).", "Together these used 17 vCPU-minutes."]}}